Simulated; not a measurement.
{"formula": "CeMn(PO4)2", "space_group": "P-3m1", "property": "refractive index and optical absorption", "method": {"name": "r²SCAN+U by independent particles, moved to HSE06's gap, without excitons, local fields, phonons or spin–orbit coupling", "program": "dft", "known_error": "We have no test on magnets, and in our tests on 54 other crystals with direct gaps over 1.2 eV, it missed the refractive index measured below the gap by 3% on average."}, "notes": ["HSE06 can hold up moments and open a false gap in a compound that is really a metal, as many with one d electron or a mixed valence are.", "The onsets share the error of HSE06's gap. In our tests on eight chalcogenides of divalent manganese, HSE06 missed the measured gap by 0.3 eV on average, and was about 1 eV too narrow in the one oxide.", "The remaining notes are on the crystal's structure and ground state.", "In our tests on oxides of divalent Mn or Ni, the gap in r²SCAN with a U was mostly too narrow, by up to 1.8 eV.", "r²SCAN+U can choose the wrong magnetic order, or give one to a crystal that really has none."], "caution": "Some of these results are doubtful; see the notes after them.", "structure": {"cell": {"a": 5.126, "c": 6.787}, "sites": [["Ce", "1a", 0, 0, 0], ["Mn", "1b", 0, 0, 0.5], ["P", "2d", "1/3", "2/3", 0.2047], ["O", "2d", "1/3", "2/3", 0.9797], ["O", "6i", 0.1692, 0.8308, 0.2762]], "relaxed_in": "r²SCAN+U (U = 1 eV on Ce and 1.7 eV on Mn)", "starting_structure": "a calculated one from the Alexandria database"}, "values": {"refractive_index_at_long_wavelengths": 2.21, "electronic_permittivity": 4.88, "refractive_index_at_589_nm": 1.94, "refractive_index_at_589_nm_by_polarisation": {"across c": 2.07, "along c": 1.67}, "birefringence_at_long_wavelengths": 0.174, "birefringence_at_589_nm": 0.391, "abbe_number": null, "onset_of_direct_absorption_at_1_per_μm_eV": 1.15, "onset_above_band_gap_eV": 0.04, "onset_of_direct_absorption_at_10_per_μm_eV": 1.2, "direct_absorption_at_589_nm_per_μm": 0, "efficiency_of_an_ideal_solar_cell_0.5_μm_thick_by_direct_absorption_percent": 26.8}, "ground_state": {"method": "r²SCAN+U", "program": "dft", "energy_above_hull_meV_per_atom": 94, "magnetic_order": "ferromagnetic"}, "notes_on_the_results": {"notes": ["Every transition is moved up by 0.90 eV, which makes the least direct gap 1.15 eV, as in HSE06. The band gap in HSE06 is 1.11 eV, and without phonons nothing is absorbed between the two.", "The transition across r²SCAN+U's least direct gap, at A, is forbidden or nearly so: its Kane energy 2|p|²/m is under 0.01 eV. No transition at that point up to 3.0 eV higher has a mean Kane energy of 1 eV. But absorption is strong just above that gap, so the transition across the least direct gap doesn't describe the edge.", "Up to 8 eV, the mean ε₂, smoothed by 0.1 eV, has peaks of 4.8 at 1.5 eV, 3.2 at 3.3 eV and 1.1 at 5.8 eV.", "The mean index rises by 0.6018 from 656 to 486 nm, for an Abbe number of 1.6, which doesn't count, since the crystal absorbs at or near those wavelengths.", "Sunlight (AM1.5G) offers 43.9 mA/cm² above the band gap of 1.11 eV, of which a film 500 nm thick on a mirror, with no reflection at its front, absorbs 35.6. With only the radiative loss of a perfect absorber with that gap, a film's efficiency would be 26.8%. That is as uncertain as the absorption near the edge.", "The shift exceeds the gap that it corrects, so the strength of the absorption near the edge is uncertain. Where that absorption is strong, the index is uncertain too, even at long wavelengths. In a magnet one shift for all transitions is crude, and those within an ion's own shell, which colour many such crystals, are missing. r²SCAN+U misplaces the f levels of Ce, so the transitions from or to them are unreliable.", "The remaining notes are on the crystal's structure and ground state.", "Another structure of this formula, one from Alexandria in space group P-1, lies 33 meV per atom below the crystal."]}, "run_times": {"this_property": ["HSE06 single point with band energies (12 atoms, 48 k-points, bands at 6 k-points, spin-polarised): 1.9 min on 16 vCPUs (Intel Xeon).", "r²SCAN+U single point with independent-particle optics, 2 runs (12 atoms, 8×8×8 k-mesh, spin-polarised): 29 s (1 k-point for the optics, 32 empty bands) and 2.8 min (52 empty bands, k·p interpolation between the k-points) on 16 vCPUs (Intel Xeon).", "Together these used 84 vCPU-minutes."]}}